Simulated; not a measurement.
{"material": "amorphous Si₈₉Al₁₁ oxynitride with 66% N", "family": "silicate glasses and oxynitrides", "design": {"base": "Si", "second": "Al", "second_percent": 11, "third": null, "third_percent": 0, "fourth": null, "fourth_percent": 0, "nitrogen": 66}, "nominal_atomic_percent": {"Al": 4.47, "N": 39.2, "O": 20.19, "Si": 36.14}, "method": "One cell of this glass, which learned potentials quenched from the melt and DFT then relaxed. One cell's values scatter about the glass's. Springs kept the hot anions from pairing. So fast a quench leaves more disorder than a real glass has, and the composition may really crystallise or unmix. VASP then calculated the cells in r²SCAN+rVV10 at one k-point, without spin. A cell counts as relaxed if no force is over 0.15 eV/Å. A learned potential proposes how the ions follow a strain or a field, and directions in which it slides are pinned. That can leave one cell's modulus a fifth too high. The moduli are Voigt's averages, an upper bound. Neighbours are counted within 1.32 times the cation's usual distance to its three nearest anions, and their means are over the cations. The mean bond length averages each kind of bond's median. The formation energy is from the elements' crystals and molecules, whose runs had their own cutoff and k-meshes, with no correction. The electrons' responses are plain r²SCAN's. The spectrum is of independent electrons on a finer mesh, with the empty bands raised by HSE06's shift. Tauc's line is fitted where α is 30,000 to 200,000 per cm, and no gap is given where it ends well below the cells' lowest transitions. The index is at 633 nm, from ε∞ in a finite field, with that spectrum's dispersion.", "check_against_measurements": {"summary": "Against measurements on dense films and bulk glasses of oxides and oxynitrides, this method's mean error, and its root-mean-square error in a change, were: density 1% low and 5% (45 cases); Young's modulus 18% low and 21% (29 cases); index 1% high and 3% (34 cases); dielectric constant κ 3% low and 37% (76 cases); Tauc gap 13% low and 23% (31 cases, and 1 with no value). Over amorphous materials of all sorts, they were 1% high and 2% for 50 bond lengths, and 1% high and 13% for 53 coordination numbers. No formation energy or thermal conductivity was compared.", "properties": {"density": {"bar": "met", "least_change_taken_as_resolved": "12%"}, "Young's modulus": {"bar": "missed, with an error in a change of 21% (23% among films), against a bar of 11% and 64% for predicting no change", "least_change_taken_as_resolved": "26%"}, "refractive index": {"bar": "missed, with an error in a change of 4.1% among films, against a bar of 3.5% and 19% for predicting no change", "least_change_taken_as_resolved": "7%"}, "dielectric constant κ": {"bar": "missed, with an error in a change of 37% (45% among films), against a bar of 15% and 90% for predicting no change", "least_change_taken_as_resolved": "45%"}, "Tauc gap": {"bar": "missed, with an error in a change of 23%, against a bar of 9% and 39% for predicting no change", "least_change_taken_as_resolved": "26%"}, "mean bond length": {"bar": "missed, with an error in a change of 2.7% among films, against a bar of 2% and 22% for predicting no change", "least_change_taken_as_resolved": "4%"}, "mean coordination number": {"bar": "missed, with an error in a change of 13% (15% among films), against a bar of 10% and 69% for predicting no change", "least_change_taken_as_resolved": "17%"}}}, "atoms_in_the_cell": {"Al": 4, "N": 40, "O": 20, "Si": 37}, "density_g_per_cm3": 2.871, "youngs_modulus_gpa": 202.892, "mean_coordination": 3.976, "mean_bond_length_angstrom": 1.724, "formation_energy_ev_per_atom": -1.656, "bulk_modulus_gpa": 131.348, "shear_modulus_gpa": 81.643, "failures": [], "structure_from_the_learned_potential": {"cubic_cell_side_angstrom": 10.558, "positions_angstrom": {"Al": [[1.634, 1.77, 2.178], [6.284, 7.269, 3.952], [0.068, 8.776, 0.544], [4.107, 8.652, 7.563]], "N": [[4.676, 6.206, 4.214], [0.512, 3.277, 2.186], [5.703, 10.343, 0.206], [10.216, 5.743, 3.306], [2.77, 8.205, 3.665], [5.626, 3.296, 4.464], [6.497, 8.004, 0.06], [7.664, 1.621, 0.05], [2.286, 1.649, 5.879], [2.97, 7.333, 6.939], [0.131, 8.403, 2.372], [1.553, 5.43, 8.768], [9.876, 3.071, 9.531], [0.995, 0.774, 8.503], [2.791, 9.86, 7.087], [9.456, 8.014, 9.835], [6.048, 5.251, 0.313], [9.55, 5.589, 8.177], [2.865, 4.324, 6.591], [4.942, 2.57, 10.553], [5.722, 8.714, 2.863], [3.317, 2.198, 8.38], [5.949, 8.826, 7.91], [6.864, 6.132, 7.932], [2.084, 5.363, 3.497], [6.867, 5.653, 3.137], [0.432, 3.804, 5.007], [0.591, 8.711, 5.273], [4.716, 4.017, 2.35], [6.882, 1.263, 5.924], [0.502, 3.165, 7.455], [3.099, 4.163, 0.146], [8.053, 3.942, 6.211], [8.454, 6.838, 1.517], [8.113, 9.562, 1.279], [2.18, 1.45, 0.405], [1.617, 9.241, 10.342], [1.491, 0.221, 3.365], [8.706, 7.876, 6.992], [8.387, 4.012, 1.175]], "O": [[0.596, 8.086, 7.847], [7.406, 4.013, 8.997], [0.958, 6.085, 6.059], [0.923, 5.643, 0.816], [5.514, 3.301, 7.036], [8.767, 7.765, 4.201], [3.602, 9.29, 1.505], [3.218, 2.09, 3.313], [4.037, 10.448, 4.178], [4.076, 8.788, 9.458], [8.673, 3.434, 3.723], [8.975, 1.044, 7.78], [8.731, 9.988, 5.502], [5.748, 1.442, 2.247], [3.032, 6.908, 0.218], [4.593, 4.806, 8.667], [9.208, 1.451, 2.158], [10.218, 0.118, 0.219], [9.605, 1.738, 5.479], [6.429, 7.688, 5.609]], "Si": [[8.322, 3.183, 10.225], [7.427, 5.425, 1.569], [1.573, 3.212, 6.136], [9.358, 3.073, 2.316], [0.138, 4.392, 8.593], [5.491, 4.821, 3.641], [6.106, 5.212, 9.157], [6.971, 7.698, 7.097], [9.511, 7.214, 2.836], [3.163, 6.587, 3.81], [9.345, 3.289, 5.183], [8.081, 4.938, 7.584], [0.857, 4.944, 2.276], [0.715, 5.4, 4.611], [4.091, 9.203, 3.081], [8.745, 0.54, 0.912], [9.746, 7.387, 8.267], [8.422, 0.841, 6.199], [2.716, 0.855, 4.387], [5.999, 1.401, 0.572], [2.206, 5.558, 10.345], [5.735, 9.089, 9.563], [4.748, 4.15, 0.707], [1.239, 0.309, 10.112], [4.884, 2.519, 3.129], [3.052, 8.544, 0.18], [6.533, 2.84, 5.861], [6.392, 9.233, 1.389], [1.675, 8.549, 6.702], [9.382, 8.553, 5.531], [10.267, 1.885, 8.268], [1.151, 9.084, 3.611], [4.072, 3.603, 7.612], [3.252, 2.487, 10.11], [2.216, 5.841, 7.162], [8.167, 8.015, 0.332], [2.41, 0.923, 7.478]]}}, "structure_relaxed_by_dft": {"cubic_cell_side_angstrom": 10.545, "positions_angstrom": {"Al": [[1.625, 1.767, 2.161], [6.291, 7.266, 3.951], [0.063, 8.764, 0.543], [4.11, 8.641, 7.534]], "N": [[4.669, 6.21, 4.21], [0.512, 3.275, 2.174], [5.689, 10.329, 0.2], [10.199, 5.737, 3.306], [2.757, 8.199, 3.651], [5.62, 3.294, 4.469], [6.48, 7.984, 0.053], [7.651, 1.613, 0.04], [2.296, 1.649, 5.862], [2.975, 7.326, 6.913], [0.122, 8.394, 2.366], [1.558, 5.431, 8.755], [9.861, 3.066, 9.518], [1.007, 0.761, 8.477], [2.797, 9.848, 7.065], [9.438, 8.014, 9.813], [6.042, 5.25, 0.322], [9.543, 5.584, 8.188], [2.868, 4.323, 6.575], [4.933, 2.568, 10.542], [5.72, 8.702, 2.866], [3.317, 2.203, 8.366], [5.951, 8.824, 7.899], [6.856, 6.133, 7.934], [2.078, 5.359, 3.488], [6.863, 5.648, 3.148], [0.426, 3.792, 5.006], [0.583, 8.699, 5.262], [4.725, 4.01, 2.35], [6.871, 1.278, 5.949], [0.521, 3.158, 7.459], [3.086, 4.155, 0.154], [8.047, 3.944, 6.208], [8.44, 6.829, 1.512], [8.103, 9.548, 1.264], [2.171, 1.442, 0.397], [1.615, 9.217, 10.33], [1.49, 0.226, 3.349], [8.703, 7.834, 6.97], [8.368, 3.999, 1.177]], "O": [[0.608, 8.073, 7.838], [7.398, 4.015, 8.996], [0.953, 6.076, 6.049], [0.906, 5.645, 0.807], [5.523, 3.334, 7.046], [8.733, 7.765, 4.184], [3.613, 9.276, 1.497], [3.22, 2.085, 3.296], [4.031, 10.433, 4.174], [4.064, 8.782, 9.435], [8.658, 3.408, 3.721], [8.968, 1.027, 7.796], [8.689, 9.968, 5.515], [5.752, 1.44, 2.241], [3.047, 6.889, 0.231], [4.574, 4.83, 8.664], [9.206, 1.443, 2.144], [10.205, 0.112, 0.205], [9.593, 1.729, 5.498], [6.403, 7.669, 5.612]], "Si": [[8.309, 3.174, 10.215], [7.417, 5.417, 1.579], [1.575, 3.207, 6.127], [9.35, 3.067, 2.312], [0.143, 4.383, 8.592], [5.481, 4.821, 3.645], [6.092, 5.221, 9.157], [6.966, 7.69, 7.09], [9.495, 7.202, 2.829], [3.152, 6.581, 3.813], [9.331, 3.28, 5.181], [8.077, 4.946, 7.579], [0.857, 4.94, 2.268], [0.711, 5.385, 4.605], [4.09, 9.184, 3.079], [8.732, 0.535, 0.899], [9.744, 7.375, 8.258], [8.405, 0.835, 6.214], [2.711, 0.856, 4.373], [5.989, 1.396, 0.565], [2.2, 5.552, 10.333], [5.724, 9.077, 9.55], [4.738, 4.15, 0.708], [1.239, 0.295, 10.086], [4.887, 2.515, 3.13], [3.049, 8.525, 0.179], [6.526, 2.85, 5.868], [6.38, 9.219, 1.388], [1.675, 8.542, 6.687], [9.364, 8.542, 5.52], [10.267, 1.877, 8.262], [1.141, 9.078, 3.599], [4.068, 3.613, 7.608], [3.245, 2.484, 10.099], [2.217, 5.837, 7.147], [8.151, 7.997, 0.322], [2.424, 0.926, 7.46]]}}, "run_times": ["melt and quench on the learned potential PET-MAD-S 1.6 (with VASP's single points, to correct its pressure), 6 runs (101 atoms): 3,361 to 6,770 s each on 4 vCPUs (AMD EPYC, Intel Xeon).", "r²SCAN+rVV10 relaxation in VASP, 6 runs (101 atoms): 186 to 2,233 s each on 16 vCPUs (AMD EPYC, Intel Xeon).", "r²SCAN response to a field in VASP, 4 runs (101 atoms): 856 to 2,700 s each on 16 vCPUs (AMD EPYC).", "r²SCAN+rVV10 force constants in VASP, 4 runs (101 atoms): 381 to 851 s each on 16 vCPUs (AMD EPYC).", "r²SCAN+rVV10 elastic constants in VASP, 6 runs (101 atoms): 582 to 1,763 s each on 16 vCPUs (AMD EPYC, Intel Xeon).", "HSE06 levels in VASP, 4 runs (101 atoms): 121 to 171 s each on 16 vCPUs (AMD EPYC).", "r²SCAN optical spectrum in VASP, 4 runs (101 atoms): 444 to 641 s each on 16 vCPUs (AMD EPYC)."]}